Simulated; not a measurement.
{"formula": "MnFeP2", "space_group": "Pmc2_1", "property": "altermagnetism and spin splitting", "method": {"name": "r²SCAN", "program": "dft", "known_error": "Its classing of a given order agreed with a second analysis for all 137 antiferromagnets in our tests, so it is as sure as the calculated order and structure."}, "notes": ["In the calculated order, spins are parallel out to 2.64 Å, and opposed in all of the Fe–Fe pairs at 2.66 Å and in none of the Fe–Mn pairs at 2.80 Å. The real crystal's pattern can be another.", "The remaining notes are on the crystal's structure and ground state.", "r²SCAN puts the magnetic metals Cr, Fe and Co too low in energy beside many of their compounds, so one that has been made can seem unstable, most of all where that element is among its competing phases.", "r²SCAN can give a metal moments that are too large, or that the real one lacks, and can choose the wrong order."], "structure": {"cell": {"a": 3.168, "b": 5.792, "c": 5.163}, "sites": [["Mn", "2a", 0, 0.0458, 0], ["Fe", "2b", 0.5, 0.4452, -0.0047], ["P", "2a", 0, 0.3271, 0.6898], ["P", "2b", 0.5, 0.1858, 0.3104]], "relaxed_in": "r²SCAN", "starting_structure": "a calculated one from the Materials Project"}, "values": {"is_altermagnet": false, "largest_spin_moment_within_a_sphere_μB": 2.03, "best_other_order_less_best_altermagnet_meV_per_magnetic_atom": -93}, "ground_state": {"method": "r²SCAN", "program": "dft", "energy_above_hull_meV_per_atom": 4, "magnetic_order": "antiferromagnetic"}, "notes_on_the_results": {"notes": ["It isn't an altermagnet, since a translation takes one spin's atoms to the other's, which makes the two spins' bands the same at every k-point. Of the orders that were searched, the best altermagnet lies 93 meV per Mn or Fe atom higher. That compares the best order of each sort on the structure and k-points of the search's rougher runs, and so leaves out what each gains by relaxing."]}}